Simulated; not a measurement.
{"formula": "Y4RuIr3", "space_group": "P4/mmm", "property": "electric field gradients and quadrupole couplings", "method": {"name": "r²SCAN", "program": "dft", "known_error": "These runs use's own PAW data, which differ from the ground state's."}, "notes": ["The gradients are for atoms at rest. Vzz is the tensor's principal value of largest size. A coupling is the size of eQVzz/h, for the isotope's tabulated quadrupole moment Q (Stone, IAEA, INDC(NDS)-0833, 2021). A site's number counts its element's sites in the structure's order.", "Spin–orbit coupling is left out, which can move the gradients at and beside Ir. In our tests it moved some heavy elements' by next to nothing, and Bi's in Bi₂Se₃ by over half."], "caution": "Some of these results are doubtful; see the notes after them.", "structure": {"cell": {"a": 3.414, "c": 13.596}, "sites": [["Y", "2g", 0, 0, 0.1229], ["Y", "2g", 0, 0, 0.3741], ["Ru", "1c", 0.5, 0.5, 0], ["Ir", "1d", 0.5, 0.5, 0.5], ["Ir", "2h", 0.5, 0.5, 0.2496]], "relaxed_in": "r²SCAN", "starting_structure": "a calculated one from the Alexandria database"}, "values": {"sites": {"Y1": {"Vzz_1e21_V_per_m2": 0.46, "asymmetry": 0.0}, "Y2": {"Vzz_1e21_V_per_m2": 0.36, "asymmetry": 0.0}, "Ru": {"Vzz_1e21_V_per_m2": 2.65, "asymmetry": 0.0, "isotope": "101Ru", "quadrupole_coupling_size_MHz": 29.5, "highest_NQR_line_MHz": 8.85}, "Ir1": {"Vzz_1e21_V_per_m2": -3.04, "asymmetry": 0.0, "Vzz_axis": "along c", "isotope": "191Ir", "quadrupole_coupling_size_MHz": 59.9, "highest_NQR_line_MHz": 30.0}, "Ir2": {"Vzz_1e21_V_per_m2": -4.26, "asymmetry": 0.0, "Vzz_axis": "along c", "isotope": "191Ir", "quadrupole_coupling_size_MHz": 84.1, "highest_NQR_line_MHz": 42.0}}}, "ground_state": {"method": "r²SCAN", "program": "dft", "energy_above_hull_meV_per_atom": 33, "magnetic_order": "none"}, "notes_on_the_results": {"notes": ["By Löwdin's projections in the DFT code, Ir1's d orbitals hold 8.14 electrons, and dxy + dx²−y² − (dxz + dyz)/2 − dz² is +0.01, with z along the axis of Vzz; Ir2's d orbitals hold 8.13 electrons, and dxy + dx²−y² − (dxz + dyz)/2 − dz² is +0.01, with z along the axis of Vzz. These counts move charge from anions to cations, so they compare only between sites with like neighbours, and to about 0.03 electron. A positive imbalance makes Vzz more positive, but uneven p orbitals, which aren't counted, often outweigh it.", "The gradient at Ir1 and Ir2 is less sure than the known error says.", "At Y1, Y2 and Ru, a coarser mesh of k-points may change the gradient by up to a quarter, or by 0.04 × 10²¹ V/m² where it is small.", "The remaining notes are on the crystal's structure and ground state.", "Another structure of this formula, one built by analogy with a form of LiY₄Ir₃, in space group I4/mmm, lies 12 meV per atom below the crystal."]}, "run_times": {"this_property": ["r²SCAN single point with electric field gradients (8 atoms, 2,592 k-points): 46 s on 4 vCPUs (Intel Xeon).", "r²SCAN single point with electric field gradients on a coarser k-mesh as a check (8 atoms, 1,176 k-points): 66 s on 4 vCPUs (Intel Xeon).", "r²SCAN single point (8 atoms, 576 k-points): 37 s on 4 vCPUs (Intel Xeon).", "Together these used 9.9 vCPU-minutes."]}}